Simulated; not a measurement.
{"formula": "La6Ru2PdBr3", "space_group": "C2/m", "property": "Mössbauer parameters", "of": {"nucleus": "99Ru"}, "method": {"name": "r²SCAN+rVV10", "program": "dft", "known_error": "In our tests its isomer shifts missed 11 measured ones by 0.06 mm/s on average, of a range of 1.9."}, "notes": ["The parameters are for atoms at rest. Velocities are for the γ ray of 89.4 keV. The coupling is eQVzz, for the excited level's tabulated quadrupole moment Q of +231 mb (Stone, IAEA, INDC(NDS)-0833, 2021).", "The isomer shift is against Ru metal, from the density at the nucleus by a straight line that is fitted to the measured shifts of 11 sites. Four of those are complex ions, which we calculated in salts of our own choice. We haven't compared this nucleus's calculated couplings with measured ones."], "structure": {"cell": {"a": 19.637, "b": 4.146, "c": 9.268, "beta": 111.16}, "sites": [["La", "4i", 0.1588, 0, 0.1174], ["La", "4i", 0.1794, 0, 0.5572], ["La", "4i", 0.4816, 0, 0.7635], ["Ru", "4i", 0.3386, 0, 0.669], ["Pd", "2a", 0, 0, 0], ["Br", "2c", 0, 0, 0.5], ["Br", "4i", 0.3325, 0, 0.166]], "relaxed_in": "r²SCAN+rVV10", "starting_structure": "a calculated one from the Alexandria database"}, "values": {"sites": {"Ru": {"isomer_shift_mm_per_s": 0.52, "quadrupole_coupling_mm_per_s": -0.57, "Vzz_1e21_V_per_m2": -7.35, "asymmetry": 0.8, "Vzz_axis": "at 73° to its shortest bond (to La)"}}}, "ground_state": {"method": "r²SCAN+rVV10", "program": "dft", "energy_above_hull_meV_per_atom": 0, "magnetic_order": "none"}, "notes_on_the_results": {"notes": ["By Löwdin's projections, Ru's d orbitals hold 7.56 electrons, and dxy + dx²−y² − (dxz + dyz)/2 − dz² is −0.03, with z along the axis of Vzz. These counts move charge from anions to cations, so they compare only between sites with like neighbours, and to about 0.03 electron. A positive imbalance makes Vzz more positive, but uneven p orbitals, which aren't counted, often outweigh it."]}, "run_times": {"this_property": ["r²SCAN+rVV10 single point with electric field gradients, 2 runs (12 atoms): 40 s (288 k-points) and 45 s (525 k-points) on 16 vCPUs (Intel Xeon).", "r²SCAN+rVV10 single point (12 atoms, 288 k-points): 43 s on 16 vCPUs (Intel Xeon).", "Together these used 34 vCPU-minutes."]}}